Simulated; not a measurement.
{"formula": "AuGaS2", "space_group": "I-42d", "property": "spin–orbit splittings at the band edges", "method": {"name": "r²SCAN with spin–orbit coupling", "program": "dft", "known_error": "In our tests on 11 semiconductors with no atom heavier than tellurium, r²SCAN's split-off energies were typically 5% under the measured ones (in Carrier and Wei, arXiv:cond-mat/0403409), while its gaps are usually too narrow, and its spin splittings have had only one test against measurement (Sakano et al., arXiv:1205.3005)."}, "notes": ["The bands, and so the gap, were made self-consistent with spin–orbit coupling, with no atom moved.", "Coordinates of k are in the reciprocal axes of the conventional cell.", "The remaining notes are on the crystal's structure and ground state.", "The ground state's two gaps alone don't show whether spin–orbit coupling has inverted the bands.", "With spin–orbit coupling a gap in r²SCAN is usually too narrow, unless the bands are inverted, so it needn't be nearer the real one than the gap without."], "caution": "Some of these results are doubtful; see the notes after them.", "values": {"r²SCAN_gap_without_the_coupling_eV": 0.37, "r²SCAN_gap_with_the_coupling_eV": 0.24, "valence_top_at": "near k = (0.03, 0, 0.01)", "conduction_bottom_at": "Γ", "valence_spin_splitting_meV": 24, "valence_spin_splitting_coefficient_α_eV_Å": 0.42, "conduction_spin_splitting_meV": 0, "conduction_spin_splitting_coefficient_α_eV_Å": 0.39}, "structure": {"cell": {"a": 5.652, "c": 10.593}, "sites": [["Au", "4a", 0, 0, 0], ["Ga", "4b", 0, 0, 0.5], ["S", "8d", 0.2821, 0.25, 0.125]], "relaxed_in": "r²SCAN", "starting_structure": "a calculated one from the Alexandria database"}, "ground_state": {"method": "r²SCAN", "program": "dft", "energy_above_hull_meV_per_atom": 107, "magnetic_order": "none"}, "notes_on_the_results": {"notes": ["In so narrow a gap the coupling may have inverted the bands, which this calculation doesn't check.", "r²SCAN's gap with the coupling, 0.24 eV, is well under HSE06's with spin–orbit coupling, 0.89, which can make the spin splittings many times too large.", "Without the coupling, neither edge is a threefold level that lies clear of the other bands, so no split-off energy is given.", "Spins at the valence edge: the band's two branches lie 24 meV apart. The edge lies 0.029 Å⁻¹ from Γ, where time reversal makes them meet, and 4.9 meV higher than the band there. Near Γ they part by 2αk, with a linear coefficient α of 0.42 eV Å across [0 0 1] and next to nothing along it. The spins turn the opposite way to k as k goes round the point, in Dresselhaus's pattern. Their component along any one axis makes up at most 50% of their squared length, with each direction of k weighted by its splitting squared. Rashba's pattern makes up 0% of the spins' squared length, with the same weights.", "Spins at the conduction edge: the band's two branches lie within 1 meV of each other. Near Γ they part by 2αk, with a linear coefficient α of 0.39 eV Å across [0 0 1] and next to nothing along it. The spins turn the opposite way to k as k goes round the point, in Dresselhaus's pattern. Their component along any one axis makes up at most 50% of their squared length, with each direction of k weighted by its splitting squared. Rashba's pattern makes up 0% of the spins' squared length, with the same weights.", "The remaining notes are on the crystal's structure and ground state.", "Another structure of this formula, one built by analogy with a form of AgGaS₂, in space group Cc, lies 73 meV per atom below the crystal.", "In r²SCAN, a gap as narrow as this crystal's is often half the real one, or less."]}, "run_times": {"this_property": ["r²SCAN+SOC single point with band energies (8 atoms, 5×5×5 k-mesh, with a search for the band edges over many further k-points): 23 s on 16 vCPUs (Intel Xeon)."]}}